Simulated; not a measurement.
{"formula": "Rb2PbCr2O8", "space_group": "R-3m", "property": "band gap", "method": {"name": "HSE06, without phonons or spin–orbit coupling, but for the values that name the coupling", "program": "dft", "known_error": "We have no test on chromates, and in our tests on 35 oxides of other early transition metals with wide gaps, HSE06 lay 1.0 eV above the measured edge of absorption on average."}, "notes": ["The chromate ion also absorbs light below this gap, by an excitation within the ion, so the gap is no edge of absorption.", "HSE06's band edges were sought on its k-mesh, at points where the ground state's bands lie at or near their edges, and where its own levels pointed to a narrower gap. So a place that symmetry doesn't fix is usually taken from those bands, and is only rough.", "The change that spin–orbit coupling makes to the gap is from HSE06 made self-consistent with it.", "Coordinates of k are in the reciprocal axes of the conventional cell."], "structure": {"cell": {"a": 5.766, "c": 21.778}, "sites": [["Rb", "6c", 0, 0, 0.1979], ["Pb", "3a", 0, 0, 0], ["Cr", "6c", 0, 0, 0.3969], ["O", "6c", 0, 0, 0.3228], ["O", "18h", 0.1566, 0.8434, 0.5786]], "relaxed_in": "r²SCAN", "starting_structure": "a calculated one from the Materials Cloud three-dimensional crystals database, as copied in the data set Massive Atomic Diversity"}, "values": {"band_gap_eV": 3.63, "gap_type": "indirect", "valence_top_at": "near k = (0.31, 0.39, 0.36)", "conduction_bottom_at": "zone-boundary point k = (0, 0, 1.5)", "least_direct_gap_eV": 3.86, "least_direct_gap_at": "zone-boundary point k = (0, 0, 1.5)", "band_gap_with_spin_orbit_eV": 3.42, "least_direct_gap_with_spin_orbit_eV": 3.63}, "ground_state": {"method": "r²SCAN", "program": "dft", "energy_above_hull_meV_per_atom": 0, "band_gap_eV": 2.66, "band_gap_with_spin_orbit_eV": 2.48, "magnetic_order": "none"}, "run_times": {"this_property": ["HSE06 single point with band energies, 2 runs (13 atoms): 12 s (25 k-points, bands at 3 k-points) and 19 s (50 k-points, bands at 4 k-points) on 16 vCPUs (AMD EPYC).", "HSE06+SOC single point with band energies (13 atoms, 25 k-points, bands at 3 k-points): 78 s on 16 vCPUs (AMD EPYC).", "Together these used 29 vCPU-minutes."]}}